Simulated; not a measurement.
{"formula": "Mn2CrSe4", "space_group": "P-1", "property": "magnetic moments under pressure", "method": {"name": "r²SCAN, from cells of slightly less and more volume with the shape and atoms relaxed, at 0 K", "program": "dft", "known_error": "In our tests of r²SCAN on three strongly magnetic metals, the net moment's fall with pressure was within 12% of the measured one in two of them, but three times too small in YFe₂, and in 29 crystals whose d ln m/d ln V was 1 or more, another meta-GGA found no magnetic order in half, and typically differed by a factor of two in the rest."}, "notes": ["r²SCAN can give V, Cr or Mn moments that are too large, or that the real metal lacks, and may then make it far too soft. In one test, on ten metals in which a third or more of the atoms were of those elements and had at least 1 μB, three bulk moduli were 24 to 43% below the measured ones, and the rest within 18%.", "The remaining notes are on the crystal's structure and ground state.", "Without a U, r²SCAN can turn an insulating sulfide or selenide with moments into a metal, as r²SCAN did GaV₄S₈ in our tests, though most such metals had no gap in HSE06 either.", "r²SCAN can give a metal moments that are too large, or that the real one lacks, and can choose the wrong order."], "caution": "The crystal's structure or ground state is in some doubt; see the notes after the results.", "structure": {"cell": {"a": 3.763, "b": 6.455, "c": 6.724, "alpha": 63.99, "beta": 74.96, "gamma": 86.47}, "sites": [["Mn", "2i", 0.2938, 0.302, 0.46], ["Cr", "1a", 0, 0, 0], ["Se", "2i", 0.1045, 0.4341, 0.776], ["Se", "2i", 0.3794, 0.0244, 0.263]], "relaxed_in": "r²SCAN", "starting_structure": "a calculated one from the Alexandria database"}, "values": {"log_moment_slope_with_log_volume": 0.37, "hydrostatic_bulk_modulus_GPa": 54.3}, "ground_state": {"method": "r²SCAN", "program": "dft", "energy_above_hull_meV_per_atom": 58, "magnetic_order": "antiferromagnetic", "kind_of_order_is_decided_in_this_method": false}, "notes_on_the_results": {"notes": ["With 2% less and more volume (steps of 0.02 in ln V), and the shape and atoms relaxed, in the same magnetic order, the pressure changes by +1.15 and −1.02 GPa, which is a bulk modulus of 54.3 GPa. Each 1% of volume changes a by 0.46%, b by 0.28% and c by 0.20%, and the angles too.", "The integral of the spin density's size, which is 1.77 μB per atom, changes by −0.75% when squeezed and by +0.72% when stretched, so d ln m/d ln V is 0.37.", "The remaining notes are on the crystal's structure and ground state.", "The crystal's relaxation began in space group C2/m with 7 atoms in the primitive cell, and didn't keep that symmetry.", "Another structure of this formula, one built by analogy with a form of Mn₂CrO₄, in space group Imma, lies 38 meV per atom below the crystal.", "The magnetic order is undecided, since the lowest states are too close to rank with confidence.", "Against the structure on which the magnetic orders were first compared, the lowest one's relaxation strains the crystal by up to 4.4% and shifts atoms by up to 0.11 Å."]}, "run_times": {"this_property": ["r²SCAN relaxation in a fixed cell, 9 runs (14 atoms, 336 k-points, spin-polarised): from 35 s (2 steps) to 2.8 min (3 steps) on 16 vCPUs, summing to 12 min."]}}